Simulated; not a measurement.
{"formula": "Sr3RhZn", "space_group": "Pmmn", "property": "relaxed structure and formation energy", "method": {"name": "r²SCAN", "program": "dft", "known_error": "On alloys and other crystals with few anions or none in our tests, it missed measured formation enthalpies by 0.05 eV per atom and volumes by 1.5% on average. Its competing phases and elements may have used any of our builds. Put on one zero, their energies agreed within 0.13 meV per atom in nine of ten, but about one magnetic run in fifty ended in another state."}, "notes": ["A learned potential took the relaxation's first steps, and DFT finished it. No distortion of lower symmetry was looked for, except any that an order of spins or orbitals brings, so the crystal may be unstable against one.", "The hull is built from a list of measured and predicted phases of these elements, in the same method. Most of those were relaxed by a learned potential and then loosely by DFT, which in a few left the potential's cell as it was.", "In our tests the cohesive energies of 22 transition metals missed by 0.4 eV per atom on average, and a compound carries its elements' errors in proportion.", "The states at the Fermi level are averaged over about 0.1 eV.", "A label such as Sr1 counts that element's sites, in the structure's order.", "The formation energy is relative to fcc Sr (ferromagnetic in r²SCAN, unlike the real metal; the moments lower that metal by about 8 meV per Sr atom), fcc Rh and hcp Zn.", "Our list of phases has no other structure of this formula, so none was compared."], "structure": {"origin_choice": 2, "cell": {"a": 4.387, "b": 10.529, "c": 7.136}, "sites": [["Sr", "2a", 0.25, 0.25, 0.2096], ["Sr", "4e", 0.25, 0.0634, 0.7599], ["Rh", "2b", 0.25, 0.75, 0.0965], ["Zn", "2b", 0.25, 0.75, 0.4398]], "relaxed_in": "r²SCAN", "before_relaxation": {"source": "a calculated one from the Alexandria database", "space_group": "Pmmn", "origin_choice": 2, "cell": {"a": 4.487, "b": 10.321, "c": 7.099}, "sites": [["Sr", "2a", 0.25, 0.25, 0.2267], ["Sr", "4e", 0.25, 0.06, 0.7701], ["Rh", "2b", 0.25, 0.75, 0.0753], ["Zn", "2b", 0.25, 0.75, 0.4283]]}}, "values": {"formation_energy_eV_per_atom": -0.218, "energy_above_hull_meV_per_atom": 80, "cohesive_energy_eV_per_atom": 2.68, "band_gap_eV": 0.0, "states_at_fermi_level_per_eV_per_atom": 0.6, "unenhanced_sommerfeld_coefficient_mJ_per_K2_per_mol_of_atoms": 1.41, "density_g_per_cm3": 4.34, "volume_Å3_per_atom": 32.96, "magnetic_order": "none", "dimensions_of_bonding": 3, "is_polar": false, "nearest_neighbours_Å": {"Rh–Zn": 2.45, "Sr–Rh": 3.1}, "neighbours": {"Sr1": "2 Rh at 3.10 Å, 2 Zn at 3.33 Å and 6 Sr (2 at 3.76 and 4 at 3.97 Å)", "Sr2": "2 Rh at 3.12 Å, 3 Zn (2 at 3.27 and 1 at 4.01 Å) and 4 Sr (1 at 3.76, 1 at 3.93 and 2 at 3.97 Å)", "Rh": "1 Zn at 2.45 Å and 6 Sr (2 at 3.10 and 4 at 3.12 Å)", "Zn": "1 Rh at 2.45 Å and 8 Sr (4 at 3.27, 2 at 3.33 and 2 at 4.01 Å)"}, "lowest_mixture_of_other_formulas": [{"formula": "Sr2RhZn", "space_group": "R3m", "share_of_atoms": 0.8, "formation_energy_eV_per_atom": -0.373, "structure_is_from": "Alexandria"}, {"formula": "Sr", "share_of_atoms": 0.2}], "energy_above_that_mixture_meV_per_atom": 80}, "notes_on_the_results": {"notes": ["No lower state came from starting with parallel or opposed spins."]}, "run_times": {"relaxation_and_ground_state": ["The learned potential PET-MAD, first guess at the structure, which DFT may not use (10 atoms): 10 s on 4 vCPUs (AMD EPYC).", "r²SCAN single point, 11 runs (10 atoms): from 7 s (96 k-points, light settings) to 34 s (96 k-points, spin-polarised, light settings) on 4 vCPUs (AMD EPYC), summing to 3.2 min.", "r²SCAN single point, 3 runs (spin-polarised, light settings): from 11 s (10 atoms, 96 k-points) to 28 s (20 atoms, 60 k-points) on 16 vCPUs, summing to 65 s.", "r²SCAN relaxation (10 atoms, 126 k-points, 6 steps): 13 s on 16 vCPUs (AMD EPYC).", "r²SCAN single point with band energies (10 atoms, 144 k-points, bands at 147 k-points): 12 s on 16 vCPUs (AMD EPYC).", "Together these used 37 vCPU-minutes."]}}